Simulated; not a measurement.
{"formula": "Cu2CdGeSe3S", "space_group": "Cm", "property": "infrared spectrum", "method": {"name": "r²SCAN, from the harmonic vibrations at Γ and the Born charges", "program": "dft", "known_error": "In our tests of r²SCAN on 200 measured infrared and Raman lines of 41 crystals, half of the frequencies were within 1.6% and nine in ten within 7%, soft ones worst, but no intensity was compared with a measurement."}, "notes": ["By symmetry, the optical modes are 12A′ + 9A″, seen in both Raman and infrared spectra.", "Only a few kinds of bond are examined in naming a mode's motion, so it may also stretch others.", "The lines are at their harmonic, transverse frequencies. Stability away from Γ wasn't calculated. Intensities are areas, averaged over directions and for a mole of the formula as it's written. A relative one has the largest as 100. Brackets give the direction of the field that is absorbed. Only the main shares of the kinetic energy are given.", "The remaining notes are on the crystal's structure and ground state.", "r²SCAN puts Cu's and Ag's filled d levels too high, so such a compound's gap is typically 0.6 to 1.1 eV too narrow, and can close."], "caution": "Some of these results are doubtful; see the notes after them.", "values": {"infrared_active_lines": 21, "strongest_line_cm-1": 337, "its_intensity_km_per_mol": 293, "total_intensity_km_per_mol": 1300, "highest_polar_longitudinal_frequency_cm-1": 349, "lines": [{"frequency_cm-1": 50, "symmetry": "A″ (∥ b)", "relative_intensity": 1, "raman_active": true, "kinetic_energy": "Cu 35%, Cd 34%, Se 27%"}, {"frequency_cm-1": 50, "symmetry": "A′ (⊥ b)", "relative_intensity": 0, "raman_active": true, "kinetic_energy": "Cd 40%, Cu 28%, Se 27%"}, {"frequency_cm-1": 68, "symmetry": "A″ (∥ b)", "relative_intensity": 1, "raman_active": true, "kinetic_energy": "Cu 80%, Se 15%"}, {"frequency_cm-1": 73, "symmetry": "A′ (⊥ b)", "relative_intensity": 0, "raman_active": true, "kinetic_energy": "Cd 59%, Se 17%, Ge 17%"}, {"frequency_cm-1": 94, "symmetry": "A″ (∥ b)", "relative_intensity": 0, "raman_active": true, "kinetic_energy": "Cu 49%, Se 31%, Ge 18%"}, {"frequency_cm-1": 96, "symmetry": "A′ (⊥ b)", "relative_intensity": 3, "raman_active": true, "kinetic_energy": "Cu 50%, Ge 23%, Se 16%"}, {"frequency_cm-1": 134, "symmetry": "A′ (⊥ b)", "relative_intensity": 12, "raman_active": true, "kinetic_energy": "Cu 71%, Se 18%"}, {"frequency_cm-1": 143, "symmetry": "A″ (∥ b)", "relative_intensity": 13, "raman_active": true, "kinetic_energy": "Cu 49%, Cd 27%, Se 16%"}, {"frequency_cm-1": 154, "symmetry": "A′ (⊥ b)", "relative_intensity": 20, "raman_active": true, "kinetic_energy": "Cu 46%, Cd 23%, Se 20%"}, {"frequency_cm-1": 176, "symmetry": "A″ (∥ b)", "relative_intensity": 9, "raman_active": true, "kinetic_energy": "Se 79%, Cu 18%"}, {"frequency_cm-1": 176, "symmetry": "A′ (⊥ b)", "relative_intensity": 24, "raman_active": true, "kinetic_energy": "Se 74%, Cu 19%"}, {"frequency_cm-1": 181, "symmetry": "A″ (∥ b)", "relative_intensity": 36, "raman_active": true, "kinetic_energy": "Se 69%"}, {"frequency_cm-1": 183, "symmetry": "A′ (⊥ b)", "relative_intensity": 5, "raman_active": true, "kinetic_energy": "Se 63%, Cu 33%"}, {"frequency_cm-1": 187, "symmetry": "A″ (∥ b)", "relative_intensity": 0, "raman_active": true, "kinetic_energy": "Se 77%, Cu 19%"}, {"frequency_cm-1": 191, "symmetry": "A′ (⊥ b)", "relative_intensity": 19, "raman_active": true, "kinetic_energy": "Se 77%, Cd 18%"}, {"frequency_cm-1": 212, "symmetry": "A′ (⊥ b)", "relative_intensity": 10, "raman_active": true, "kinetic_energy": "Se 66%, Ge 23%"}, {"frequency_cm-1": 254, "symmetry": "A″ (∥ b)", "relative_intensity": 58, "raman_active": true, "kinetic_energy": "Ge 58%, Se 42%"}, {"frequency_cm-1": 262, "symmetry": "A′ (⊥ b)", "relative_intensity": 39, "raman_active": true, "kinetic_energy": "Ge 54%, Se 39%"}, {"frequency_cm-1": 269, "symmetry": "A′ (⊥ b)", "relative_intensity": 81, "raman_active": true, "kinetic_energy": "S 84%"}, {"frequency_cm-1": 283, "symmetry": "A″ (∥ b)", "relative_intensity": 12, "raman_active": true, "kinetic_energy": "S 84%", "motion": "stretches Cu–S"}, {"frequency_cm-1": 337, "symmetry": "A′ (⊥ b)", "relative_intensity": 100, "raman_active": true, "kinetic_energy": "S 74%, Ge 25%", "motion": "stretches Ge–S"}]}, "structure": {"cell": {"a": 8.054, "b": 8.074, "c": 6.76, "beta": 126.05}, "sites": [["Cu", "4b", 0, 0.2356, 0], ["Cd", "2a", 0.4869, 0, 0.4781], ["Ge", "2a", 0.9993, 0, 0.4831], ["Se", "2a", 0.6307, 0, 0.2102], ["Se", "4b", 0.1311, 0.2315, 0.757], ["S", "2a", 0.0929, 0, 0.2239]], "relaxed_in": "r²SCAN", "starting_structure": "a calculated one from the Open Quantum Materials Database"}, "ground_state": {"method": "r²SCAN", "program": "dft", "energy_above_hull_meV_per_atom": 9, "magnetic_order": "none"}, "notes_on_the_results": {"notes": ["The second strongest line, at 269 cm⁻¹, is 81% as strong as the strongest, so a small error could make them change places.", "The Born charges, as means over directions and each element's atoms, are 0.95 for Cu, 2.42 for Cd, 2.70 for Ge, −1.69 for Se and −1.96 for S. A line's dipole needn't follow from the mean Born charges, since their principal values run from −2.46 to −1.01 for Se and from −2.91 to −1.18 for S."]}, "run_times": {"this_property": ["r²SCAN DFPT Γ-point phonons, permittivity and Born charges with their ground state (8 atoms, 245 k-points, 1,215-point k-mesh for the density and further k-points of its own for the field's response): 3.2 min on 16 vCPUs (AMD EPYC)."]}}